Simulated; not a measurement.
{"material": "P6/mmm SrPd₅(10-10) on P-62m TaN(10-10)", "family": "joints between two conductors", "design": {"substrate": "TaN", "film": "SrPd5", "fit": 1}, "method": "One abrupt interface between two stoichiometric slabs in vacuum, at 0 K, with the film strained to the substrate. Indices are on the axes of each space group's standard setting. Each crystal was relaxed beforehand in r²SCAN+rVV10 in VASP. The learned potential PET-MAD ranked its faces and endings, and with D3 chose the arrangement, and but for magnetic metals and some other magnets set the film's thinning and inner displacements and each slab's far face, which DFT holds as they are. r²SCAN+rVV10 in our DFT code (PAW, 480 eV, dipole correction) relaxed up to 6 Å on each side of the interface, and the same atoms of each slab alone, for up to three pairs of endings. The values are those of the pair with the highest work of separation less the cost of its two cuts, which is the potential's less what the bare slabs gain in DFT.", "check_against_measurements": {"summary": "The works were compared with published values for 30 pairs. The 6 pairs of solid elements, whose values rest on estimated surface energies, were 0.27 J/m² off (root mean square), but the 24 of a metal on a carbide, nitride or boride, mostly measured as liquid drops and then raised by 28% (the median by which the solid metals' calculated surface energies exceed their liquids' measured surface tensions), were 1.3 J/m² too high on average, and their differences hardly beat predicting none (1.15 against 1.26 J/m²). The work functions of 41 faces, nearly all of elements, were 0.31 eV off, and 0.11 eV too low on average. Works between other compounds, and the distance, are unchecked. About a fifth of the library was added after this comparison: most of its magnets, ordered alloys and semimetals, every crystal of over 24 atoms, and those with Pr, Nd or a noble gas.", "properties": {"work of separation": {"bar": "missed, with an error in a change of 1.18 J/m², against a bar of 0.45 and 1.44 for predicting no change", "least_change_taken_as_resolved": "1.45 J/m²"}, "contact potential": {"bar": "missed, with an error in a change of 0.41 eV, against a bar of 0.30 and 0.82 for predicting no change", "least_change_taken_as_resolved": "0.45 eV"}}}, "warnings": ["Nothing tests how far the two crystals would react in time, or whether this interface could be grown. Other faces, endings or oxygen contents can give very different values."], "substrate": {"formula": "TaN", "space_group": "P-62m", "lattice_lengths_A": [5.193, 5.193, 2.905], "face": "(10-10)", "cells_in_the_ending": 1, "outer_planes_before_relaxing": "TaN, TaN at 1.4 Å, TaN at 3.0 Å", "on_the_relaxed_bare_face": "each element's outermost atom lies at a depth of 0.0 Å for Ta and 0.1 Å for N", "bare_work_function_eV": 4.63}, "film": {"formula": "SrPd5", "space_group": "P6/mmm", "lattice_lengths_A": [5.387, 5.387, 4.39], "face": "(10-10)", "cells_in_the_ending": 1, "outer_planes_before_relaxing": "Pd, Pd₂ at 0.8 Å, Pd at 1.6 Å", "on_the_relaxed_bare_face": "each element's outermost atom lies at a depth of 0.0 Å for Pd and 3.0 Å for Sr", "note": "The lattice lengths are the unstrained crystal's, and the bare levels the strained film's.", "bare_work_function_eV": 5.31}, "fit": "2 cells of SrPd₅(10-10) on 3 of TaN(10-10), with [1-210] along [1-210], in 45.3 Å² and 90 atoms; the film is strained by −0.8% and −3.6% in the plane and +2.5% along its normal", "values": {"work_of_separation_J_per_m2": 4.14, "shortest_distance_across_A": 2.09, "contact_potential_eV": 0.68}, "standard_errors": {"work_of_separation_J_per_m2": 0.01, "contact_potential_eV": 0.4, "shortest_distance_across_A": 0.04}, "definitions": {"work_of_separation_J_per_m2": "The energy to part the interface into two relaxed slabs, with the film still strained.", "shortest_distance_across_A": "The shortest distance between an atom of the substrate and one of the film.", "contact_potential_eV": "The film's work function less the substrate's, on the bare faces that join.", "standard_errors": "Rough allowances for tied endings, a field in a slab, charge in r²SCAN's bands or a semimetal's gap on the k-mesh. They aren't statistical, and leave out the method's own error."}, "search": ["the learned potential PET-MAD, with D3's dispersion, relaxed 48 placings of 6 pairs of endings, and has a work of separation of 4.42 J/m² for this one", "TaN ends, before relaxing and in one cell of its face, in TaN, TaN at 1.4 Å, TaN at 3.0 Å", "SrPd₅ ends, before relaxing and in one cell of its face, in Pd, Pd₂ at 0.8 Å, Pd at 1.6 Å"], "other_endings": ["in the same DFT with TaN ending in TaN, TaN at 1.6 Å, TaN at 2.9 Å, which ranks 0.07 J/m² behind: contact potential +1.49 eV and work of separation 4.17 J/m², with a bare work function of 3.82 eV for TaN and Pd–N nearest across (its joined cell's furthest atom, of Pd, moved 0.47 Å)", "in the same DFT with TaN ending in TaN, TaN at 1.8 Å, which ranks 0.34 J/m² behind: contact potential +0.59 eV and work of separation 3.88 J/m², with a bare work function of 4.71 eV for TaN and Pd–N nearest across (its joined cell's furthest atom, of Pd, moved 0.34 Å)", "another pair of endings ties with the first, in this ranking or in the potential's alone, so its values could have come first"], "bonding": "shortest distance across 2.09 Å (Pd–N, the film's atom first); contacts within 1.17 times their covalent radii and 0.7 Å of both atoms' shortest: Pd–N 6.6 per nm² at 2.09–2.35 Å, Pd–Ta 26.5 per nm² at 2.56–3.00 Å", "structure": {"cell_A": [[0.0, 5.193, 0.0], [-8.715, 0.0, 0.0], [0.0, 0.0, 40.32]], "symbols": "Ta N Ta N N Ta Ta N Ta N N Ta Ta N Ta N N Ta Ta N Ta N N Ta Ta N Ta N N Ta Ta N Ta N N Ta Ta N Ta N N Ta Ta N Ta N N Ta Ta N Ta N N Ta Sr Pd Pd Pd Pd Pd Sr Pd Pd Pd Pd Pd Sr Pd Pd Pd Pd Pd Sr Pd Pd Pd Pd Pd Sr Pd Pd Pd Pd Pd Sr Pd Pd Pd Pd Pd", "substrate_atoms": 54, "positions_from_the_learned_potential_A": [[-5.8, 2.65, 7.17], [-5.81, 4.53, 7.31], [-4.35, 5.16, 8.66], [-5.81, 1.63, 8.89], [-5.81, 4.2, 9.98], [-4.35, 2.61, 10.2], [-5.81, 0.01, 11.72], [-5.81, 2.03, 11.69], [-4.36, 2.6, 13.21], [-5.81, 4.17, 13.47], [-5.81, 1.6, 14.49], [-4.36, 5.19, 14.7], [-5.82, 2.55, 16.31], [-5.81, 4.58, 16.16], [-4.37, 5.06, 17.68], [-5.82, 1.39, 18.06], [-5.85, 3.92, 18.77], [-4.35, 2.51, 19.13], [-2.9, 2.65, 7.17], [-2.9, 4.53, 7.31], [-1.45, 5.16, 8.66], [-2.9, 1.63, 8.89], [-2.9, 4.2, 9.98], [-1.45, 2.61, 10.2], [-2.9, 0.01, 11.72], [-2.9, 2.03, 11.69], [-1.45, 2.6, 13.21], [-2.9, 4.17, 13.47], [-2.91, 1.59, 14.47], [-1.45, 5.19, 14.7], [-2.91, 2.55, 16.27], [-2.91, 4.59, 16.16], [-1.45, 5.06, 17.67], [-2.91, 1.41, 17.99], [-2.91, 3.98, 18.77], [-1.46, 2.51, 19.13], [-8.71, 2.65, 7.17], [-8.71, 4.53, 7.31], [-7.26, 5.16, 8.66], [-8.71, 1.63, 8.89], [-8.71, 4.2, 9.98], [-7.26, 2.61, 10.2], [-8.71, 0.01, 11.72], [-8.71, 2.03, 11.69], [-7.26, 2.6, 13.21], [0.0, 4.17, 13.47], [-8.71, 1.6, 14.49], [-7.26, 5.19, 14.69], [-8.71, 2.55, 16.31], [-0.0, 4.58, 16.16], [-7.27, 5.04, 17.67], [-8.71, 1.39, 18.06], [-8.68, 3.92, 18.76], [-7.27, 2.42, 19.29], [-7.24, 0.04, 33.06], [-0.71, 2.63, 33.15], [-7.24, 2.63, 31.57], [-0.71, 3.93, 30.77], [-0.71, 1.33, 30.78], [-7.24, 0.04, 29.96], [-7.24, 2.63, 28.39], [-0.71, 0.03, 28.4], [-7.24, 0.04, 26.83], [-0.71, 1.33, 26.03], [-0.71, 3.93, 26.03], [-7.24, 2.65, 25.18], [-7.26, 0.07, 23.72], [-0.79, 2.61, 23.66], [-7.25, 2.73, 22.12], [-0.76, 3.97, 21.37], [-0.54, 1.32, 21.26], [-7.24, 5.06, 20.45], [-2.89, 0.04, 33.06], [-5.07, 2.63, 33.15], [-2.89, 2.63, 31.57], [-5.07, 3.93, 30.77], [-5.06, 1.33, 30.78], [-2.89, 0.04, 29.96], [-2.89, 2.63, 28.39], [-5.07, 0.03, 28.4], [-2.89, 0.04, 26.83], [-5.07, 1.33, 26.03], [-5.07, 3.93, 26.03], [-2.89, 2.63, 25.29], [-2.89, 0.01, 23.62], [-4.98, 2.61, 23.66], [-2.89, 2.48, 21.68], [-5.01, 3.97, 21.39], [-5.23, 1.32, 21.27], [-2.89, 0.15, 20.37]], "relaxed_positions_A": [[-5.8, 2.65, 7.17], [-5.81, 4.53, 7.31], [-4.35, 5.16, 8.66], [-5.81, 1.63, 8.89], [-5.81, 4.2, 9.98], [-4.35, 2.61, 10.2], [-5.81, 0.01, 11.72], [-5.81, 2.03, 11.69], [-4.36, 2.6, 13.21], [-5.81, 4.17, 13.47], [-5.81, 1.58, 14.45], [-4.36, 5.19, 14.7], [-5.82, 2.57, 16.24], [-5.81, 4.62, 16.18], [-4.36, 5.17, 17.69], [-5.81, 1.53, 18.02], [-5.83, 4.08, 18.86], [-4.34, 2.62, 19.16], [-2.9, 2.65, 7.17], [-2.9, 4.53, 7.31], [-1.45, 5.16, 8.66], [-2.9, 1.63, 8.89], [-2.9, 4.2, 9.98], [-1.45, 2.61, 10.2], [-2.9, 0.01, 11.72], [-2.9, 2.03, 11.69], [-1.45, 2.6, 13.21], [-2.9, 4.17, 13.47], [-2.9, 1.58, 14.44], [-1.45, 5.19, 14.7], [-2.9, 2.59, 16.21], [-2.9, 4.63, 16.18], [-1.45, 5.17, 17.69], [-2.9, 1.56, 17.96], [-2.9, 4.13, 18.85], [-1.46, 2.62, 19.16], [-8.71, 2.65, 7.17], [-8.71, 4.53, 7.31], [-7.26, 5.16, 8.66], [-8.71, 1.63, 8.89], [-8.71, 4.2, 9.98], [-7.26, 2.61, 10.2], [-8.71, 0.01, 11.72], [-8.71, 2.03, 11.69], [-7.26, 2.6, 13.21], [0.0, 4.17, 13.47], [-8.71, 1.58, 14.45], [-7.26, 5.2, 14.7], [-8.71, 2.57, 16.24], [0.0, 4.62, 16.18], [-7.26, 5.14, 17.68], [-8.71, 1.53, 18.02], [-8.7, 4.08, 18.86], [-7.26, 2.55, 19.23], [-7.25, 0.15, 33.11], [-0.72, 2.75, 33.19], [-7.26, 2.75, 31.62], [-0.72, 4.04, 30.82], [-0.72, 1.45, 30.82], [-7.26, 0.15, 30.01], [-7.25, 2.75, 28.43], [-0.72, 0.15, 28.45], [-7.26, 0.15, 26.87], [-0.72, 1.45, 26.07], [-0.72, 4.05, 26.07], [-7.26, 2.78, 25.25], [-7.26, 0.21, 23.77], [-0.81, 2.72, 23.68], [-7.26, 2.91, 22.15], [-0.82, 4.14, 21.43], [-0.49, 1.5, 21.25], [-7.26, 5.13, 20.39], [-2.9, 0.15, 33.11], [-5.08, 2.75, 33.19], [-2.9, 2.75, 31.62], [-5.08, 4.04, 30.82], [-5.08, 1.45, 30.82], [-2.9, 0.15, 30.01], [-2.9, 2.75, 28.43], [-5.08, 0.15, 28.45], [-2.9, 0.15, 26.87], [-5.08, 1.45, 26.07], [-5.08, 4.05, 26.07], [-2.9, 2.74, 25.36], [-2.9, 0.12, 23.67], [-4.99, 2.71, 23.68], [-2.9, 2.61, 21.72], [-4.98, 4.14, 21.44], [-5.31, 1.5, 21.25], [-2.9, 0.35, 20.4]], "largest_force_eV_per_A": 0.045}, "run_times": ["structure search with the learned potential PET-MAD and D3 (90 atoms): 151 s on 16 vCPUs (Intel Xeon).", "r²SCAN+rVV10 relaxation of a slab in our DFT code, 7 runs (36 to 90 atoms): 46 to 669 s each on 16 vCPUs (Intel Xeon).", "r²SCAN+rVV10 single point of a slab in our DFT code, 7 runs (36 to 90 atoms): 36 to 227 s each on 16 vCPUs (Intel Xeon)."]}